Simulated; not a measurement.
{"property": "capture of carriers at a defect's level", "host": "wurtzite GaN", "formula": "GaN", "space_group": "P6_3mc", "defect": "Fe on a site of Ga next to Li on a site of Ga", "symbol": "Fe_Ga–Li_Ga", "level": "(+1/0)", "series": ["Capture at the levels of Fe_Ga–Li_Ga in wurtzite GaN", "Capture at the (+1/0) level of Fe_Ga in wurtzite GaN, alone and with a neighbouring defect", "Capture at the (+1/0) level of Li_Ga in wurtzite GaN, alone and with a neighbouring defect"], "method": "Every value is calculated by DFT, and not measured, in our plane-wave PAW DFT code. Each is under its method's name: the screened hybrid HSE06; DD-r²SCAN, which is r²SCAN with a share of 1/ε∞ = 0.184 of unscreened exact exchange; the middle-range hybrid HISS; or plain r²SCAN, whose gap is too narrow. The cell has 156 sites, on r²SCAN's lattice, with one mean-value k-point and smooth cutoffs centred on 480 eV (HSE06 and HISS) and 510 eV (DD-r²SCAN and r²SCAN). Each charge's start came from a search of many sites, shapes and spins in r²SCAN and HSE06, on an earlier build. HSE06 relaxed those starts. To find two states that a downhill path joins, one charge's structure is then given the other charge and relaxed. Each method relaxed both states at those spins, and followed each along the line through the minima, with closed shells kept unpolarised. Lower electronic states were searched for at both minima's structures, and not at the other points. The points take a looser SCF tolerance than the default, which moved a test's energy by under 0.2 meV. Where the carrier leaves its orbital on the defect, the difference of the two curves is extended as a straight line. Levels have Kumagai and Oba's correction (Phys. Rev. B 89, 195205), and count from that method's own band edges. The ions beyond the cell are added, as a second vibration that a point charge displaces, to the relaxation energies, Huang–Rhys factors, light, barriers and cross-sections. Cross-sections follow Alkauskas, Yan and Van de Walle (Phys. Rev. B 90, 075202), on each method's anharmonic curves. All take HSE06's electron–phonon coupling with the bands within 26 meV of the edge, uncorrected for the cell's charge, and a point charge's Sommerfeld factor at HSE06's harmonic mean mass. That analysis is by our own code. There is no spin–orbit coupling, dispersion term, vibrational entropy or narrowing of the gap by vibrations.", "lab_check": {"result": "This kind missed most of the marks that were set before it was compared with measurements. Only its levels passed. The figures are HSE06's, mostly for Si, Ge and GaN, and no gate oxide or silicon nitride was checked.", "levels": "Passed in HSE06 and DD-r²SCAN, and missed in the other two. 55 of 57 were found, and missed by 0.13 eV on average (10% of the gap), and by up to 0.67. DD-r²SCAN's missed by 0.13, HISS's by 0.18 and r²SCAN's by 0.28. Differences within a host missed by 0.14 eV, which is 90% of their mean size, though those over 0.2 eV had the right sign in 93% of pairs. The only three in oxides (Ga₂O₃ and ZnO) were all about 0.4 eV too shallow (34 to 71% of their depth). HSE06's gaps of GaN and AlN are 8% too narrow, and the other hybrids' 5 to 16% too wide. Oxides' gaps may be further off.", "relaxation_energies": "Missed. 20 were too large by 0.17 eV on average (53% of the measured mean), as an offset and not a factor, and the other hybrids' were larger still. In GaN about 0.07 eV of that comes from how the measured ones are defined. Changes within a host were good to 28%, and those over 0.1 eV had the right sign in 96% of pairs. Ten phonon energies were 37% too low, largely as they leave out the ions beyond the cell.", "light": "Missed. All 16 energies were too low, by 0.45 eV on average (17%; DD-r²SCAN's missed by 12% and HISS's by 11%) and by up to 1.3 in ZnO, though changes over 0.2 eV within a host all had the right sign. Ten widths in GaN were within 11% on average, but their order was unreliable.", "cross_sections": "Missed badly. 30 of 44 got a value. The 16 that release under three times their relaxation energy were off by a median factor of 10, and by up to 10⁵. The other 14 were off by a median factor of about 6,000, and by up to 10¹⁰ or more, nearly all too low, as were all 7 at attractive centres.", "barriers": "Missed. The cross-sections' own had a value for only 11, which missed by 0.02 eV on average, or as much as their size. Of the 16 classical barriers on the curves, 8 were under 0.1 eV, and the rest were 0.12 to 2.3 eV. So a high barrier or a small cross-section here doesn't show that the real capture is slow."}, "known_error": "A random sample, of 69 levels of 25 defects, was repeated in HSE06 in a cell about twice as large, at one k-point. In gaps over 2 eV the levels moved by 0.3% of the gap on average, the relaxation energies by 1.5% of their mean and the barriers by 5% of theirs. In narrower gaps those were 1.3%, 7% and 27%, the last mostly in a few cases. Cross-sections typically moved under twofold, but at worst by over 10⁵ (in Ge). By the later, fuller set of those repeats, about one in nine distances between the minima, and one in seven Huang–Rhys factors, moved by 10% or more. Searching 26 crossings in all coordinates changed their barriers by about 20% of their mean, and lowered 5 by over 0.1 eV. In a small cell, VASP's HSE06 repeated 172 sums of the two relaxation energies to 0.3% of their mean in the wider gaps, and to 0.5% in the narrower. In one more it ended in another electronic state, and was 55% higher. A barrier that rests on an extended curve is rough. Searching 61 defects again, with three times the random moves, found a lower state at 7 of their 183 stable charges (4%).", "definitions": "Q is the mass-weighted distance along the straight line from the higher charge's minimum (x = 0) to the lower's (x = 1). A charge's relaxation energy is its energy at the other's structure above its own minimum. Its phonon energy is from the cell's curvature along Q about that minimum, and its Huang–Rhys factor counts the phonons in its relaxation. A barrier on the curves is the least classical energy at which the two states meet, with the carrier at its band's edge. Tunnelling or a crossing off the line can make a real activation energy far lower, and a repulsive centre's field adds to it. Marcus's is (released − λ)²/4λ, for the mean relaxation energy λ, where the two are within twofold. A capture is inverted if it releases more than the final charge's relaxation energy. Light's energies are vertical ones, between the level and that band's edge. They're given where they lie in the gap and both charges keep the carrier on the defect, and don't show that it glows. A width is at half height, for a Gaussian. It takes one vibration along the line for all those in the cell, and so is narrower than they would give wherever soft and stiff ones both take part. A cross-section is for direct capture by many phonons alone, into one final structure, and is the coefficient over √(3kT/m), with the density-of-states mass. It leaves out capture through excited or hydrogen-like states, other vibrations, Auger capture and light, so a real one can be far larger. The carrier is taken to be in its band, though many oxides trap holes by themselves. A host's atom between the sites, with an empty site beside it, has sometimes just swung aside by about 1 Å, with its bonds whole. A small v is a vacancy.", "notes_with_values_in_HSE06_unless_they_name_another_method": ["Some of these results are doubtful; see the notes after them."], "band_gap_eV": {"HSE06": 3.21, "DD-r²SCAN": 3.69, "HISS": 4.06, "r²SCAN": 2.36}, "level_above_valence_band_eV": {"HSE06": 0.16, "DD-r²SCAN": 0.42, "HISS": 0.47, "r²SCAN": -0.12}, "distance_between_the_minima_u½Å": {"HSE06": 1.81, "DD-r²SCAN": 1.87, "HISS": 1.96, "r²SCAN": 1.08}, "longest_move_of_an_atom_Å": {"HSE06": 0.17, "DD-r²SCAN": 0.17, "HISS": 0.18, "r²SCAN": 0.13}, "part_of_each_relaxation_energy_from_ions_beyond_the_cell_eV": 0.14, "states": [{"charge": 1, "net_spin_μB": 6, "structure_in_HSE06": "One Fe lies on a 4-fold site of Ga, with 4 N at 1.83 to 1.95 Å. One Li lies on a 4-fold site of Ga, with 4 N at 1.97 to 2.20 Å. Those two atoms are 3.09 Å apart.", "relaxation_is_a_rough_one_from_an_extended_curve_in": "HSE06, DD-r²SCAN and r²SCAN", "relaxation_energy_eV": {"HSE06": 0.6, "DD-r²SCAN": 0.62, "HISS": 0.77, "r²SCAN": 0.23}, "phonon_energy_meV": {"HSE06": 34, "DD-r²SCAN": 35, "HISS": 37, "r²SCAN": 24}, "Huang_Rhys_factor": {"HSE06": 15.0, "DD-r²SCAN": 15.0, "HISS": 19.0, "r²SCAN": 5.3}}, {"charge": 0, "net_spin_μB": 5, "structure_in_HSE06": "One Fe lies on a 4-fold site of Ga, with 4 N at 1.84 to 1.95 Å. One Li lies on a 4-fold site of Ga, with 4 N at 1.92 to 2.31 Å. Those two atoms are 3.17 Å apart.", "relaxation_energy_eV": {"HSE06": 0.66, "DD-r²SCAN": 0.75, "HISS": 0.88, "r²SCAN": 0.28}, "phonon_energy_meV": {"HSE06": 41, "DD-r²SCAN": 41, "HISS": 43, "r²SCAN": 35}, "Huang_Rhys_factor": {"HSE06": 14.0, "DD-r²SCAN": 16.0, "HISS": 19.0, "r²SCAN": 5.5}}], "electron_capture": {"reaction": "Fe_Ga–Li_Ga(+1) + e⁻ → Fe_Ga–Li_Ga(0)", "centre": "attractive", "energy_released_eV": {"HSE06": 3.06, "DD-r²SCAN": 3.27, "HISS": 3.59, "r²SCAN": 2.48}, "barrier_rests_on_an_extended_curve_in": "HSE06, DD-r²SCAN, HISS and r²SCAN", "barrier_on_the_curves_eV": {"HSE06": "2.0 to over 2.5, by where the extension begins", "r²SCAN": "over 2.5"}, "Marcus's_barrier_eV": {"HSE06": 2.36, "DD-r²SCAN": 2.44, "HISS": 2.32, "r²SCAN": "over 2.5"}, "emitted_light_eV": {"HSE06": 2.4, "DD-r²SCAN": 2.52, "HISS": 2.71, "r²SCAN": 2.2}, "its_width_at_0_K_eV": {"DD-r²SCAN": 0.42, "HISS": 0.48}, "doubts_on_the_cross_section": "The coupling along the line is very weak, as it is where symmetry forbids it, so other vibrations, or a band just past the edge, may carry the capture. The coupling was taken at a minimum beyond the stretch over which the curves follow one orbital, so it may be another orbital's. An attractive centre often captures much faster through its hydrogen-like states.", "direct_multiphonon_cross_section_at_300_K_cm²": {"DD-r²SCAN": "under 1e-24", "HISS": "under 1e-24", "r²SCAN": "under 1e-24"}, "in_HSE06": {"coupling_eV_per_u½Å": 0.0026, "coupling_taken_at": "Fe_Ga–Li_Ga(+1)", "Sommerfeld_factor_at_300_K": 7.4}}, "hole_capture": {"reaction": "Fe_Ga–Li_Ga(0) + h⁺ → Fe_Ga–Li_Ga(+1)", "centre": "neutral", "energy_released_eV": {"HSE06": 0.16, "DD-r²SCAN": 0.42, "HISS": 0.47, "r²SCAN": -0.12}, "barrier_rests_on_an_extended_curve_in": "HSE06 and DD-r²SCAN", "barrier_on_the_curves_eV": {"HSE06": 0.09, "DD-r²SCAN": 0.02, "HISS": 0.04}, "Marcus's_barrier_eV": {"HSE06": 0.09, "DD-r²SCAN": 0.03, "HISS": 0.04, "r²SCAN": 0.14}, "absorbed_light_that_frees_the_carrier_eV": {"HSE06": 0.81, "DD-r²SCAN": 1.17, "HISS": 1.35, "r²SCAN": 0.16}, "doubts_on_the_cross_section": "The coupling was taken at a minimum beyond the stretch over which the curves follow one orbital, so it may be another orbital's.", "direct_multiphonon_cross_section_at_300_K_cm²": {"HSE06": 6e-16, "DD-r²SCAN": 1.1e-14, "HISS": 5.9e-15, "r²SCAN": 1.3e-17}, "its_range_among_the_hybrids_in_decades": 1.3, "in_HSE06": {"coupling_eV_per_u½Å": 0.043, "coupling_taken_at": "Fe_Ga–Li_Ga(+1)", "Sommerfeld_factor_at_300_K": 1.0, "coefficient_at_300_K_cm³_per_s": 6e-09, "cross_section_cm²": {"150 K": 2.8e-16, "450 K": 9.1e-16}, "its_activation_energy_near_300_K_eV": 0.03}}, "agreement_between_methods": {"the_level_lies": {"in the gap's lower half": "HSE06, DD-r²SCAN and HISS", "outside the gap": "r²SCAN"}, "the_lower_barrier_on_the_curves_is": {"the hole's": "DD-r²SCAN, HISS and r²SCAN"}, "the_electron's_capture_is": {"inverted": "HSE06, DD-r²SCAN, HISS and r²SCAN"}, "the_hole's_capture_is": {"not inverted": "HSE06, DD-r²SCAN, HISS and r²SCAN"}, "range_of_λ_among_the_hybrids_as_percent_of_its_mean": 28}, "atoms_in_HSE06": {"orbital_that_takes_the_carrier": "By Löwdin's projections at x = 0.5 and one k-point, which can make like atoms differ, it has 56% on N7 (mostly p), 7% on N5 (mostly p) and 5% on N9 (mostly p), and 7% on the half of the atoms that is furthest from the defect.", "bonds_and_near_distances_that_change_most_Å_from_+1_to_0": ["N7–Li1 2.199 → 1.925", "N1–Li1 2.042 → 2.152", "N6–Li1 2.198 → 2.308", "Ga1–N7 1.965 → 1.889", "N7–Ga3 1.950 → 1.892", "Ga2–N7 1.953 → 1.898"], "columns": "atom | place at x = 0, in Å from the defect's middle | move to x = 1, in Å | moments at x = 0 and 1, in μB | Bader charges likewise", "nearest_atoms": ["Fe1 | 0.00 -0.88 -1.27 | 0.00 0.03 0.01 | 3.66 3.73 | 1.61 1.61", "Li1 | 0.00 0.88 1.27 | -0.14 0.07 0.06 | 0.05 0.01 | 0.88 0.88", "N1 | 0.00 -1.03 0.55 | 0.01 -0.02 0.01 | -0.17 -0.26 | -1.42 -1.38", "N2 | 1.59 -1.78 -1.88 | 0.00 0.00 -0.01 | 0.10 0.11 | -1.61 -1.62", "N3 | -1.59 -1.78 -1.88 | 0.00 0.00 -0.01 | 0.10 0.11 | -1.61 -1.62", "N4 | 0.00 0.96 -1.93 | -0.01 0.00 -0.01 | 0.16 0.15 | -1.65 -1.64", "N5 | 0.00 0.97 3.24 | 0.02 -0.02 0.05 | 0.05 0.00 | -1.71 -1.73", "N6 | 1.77 1.99 0.60 | 0.01 0.00 -0.01 | 0.69 0.70 | -1.31 -1.29", "N7 | -1.78 1.99 0.60 | 0.13 -0.07 0.04 | 0.69 0.01 | -1.30 -1.74", "Ga1 | -1.60 1.89 -1.35 | -0.01 0.01 0.10 | 0.04 0.02 | 1.69 1.68", "Ga2 | -3.24 0.93 1.35 | 0.07 0.06 -0.04 | 0.02 0.00 | 1.69 1.68", "Ga3 | -1.59 3.78 1.34 | -0.01 -0.09 -0.04 | 0.02 0.00 | 1.69 1.69", "N8 | -4.79 1.88 0.67 | -0.01 0.00 0.00 | 0.04 0.00 | -1.67 -1.69", "N9 | -3.19 4.64 0.67 | 0.00 0.01 0.00 | 0.04 0.00 | -1.67 -1.69"]}, "curves_in_HSE06": {"columns": "x | Q in u½Å | the cell's energy in eV above its own minimum, of Fe_Ga–Li_Ga(+1) | of Fe_Ga–Li_Ga(0). Brackets mark a point that the curve leaves out, as one charge's electrons are changing their state there or before it, and a dash one that wasn't obtained.", "points": ["-2.39 | -4.32 | 2.584 | –", "-1.74 | -3.15 | 1.393 | –", "-1.14 | -2.05 | 0.599 | –", "-0.56 | -1.02 | 0.147 | (0.742)", "0.00 | 0.00 | 0.000 | (0.515)", "0.25 | 0.45 | 0.028 | 0.326", "0.50 | 0.90 | 0.108 | 0.152", "0.75 | 1.36 | (0.222) | 0.040", "1.00 | 1.81 | (0.315) | 0.000", "1.47 | 2.66 | (0.521) | 0.158", "2.33 | 4.22 | (1.790) | 1.429", "2.75 | 4.97 | – | 2.635"]}, "host_crystal": {"primitive_cell_Å": ["3.1839 0.0000 0.0000", "-1.5920 2.7574 0.0000", "0.0000 0.0000 5.1846"], "supercell_matrix": [[3, -1, 1], [-2, -3, 2], [1, -2, -2]], "nearest_image_Å": 12.6, "means_over_directions_in_r²SCAN": {"optical_permittivity": 5.43, "static_permittivity": 9.95, "mean_longitudinal_optical_phonon_meV": 91}, "masses_of_one_band_and_valley_in_HSE06": {"electron": {"density_of_states": 0.2, "harmonic_mean": 0.2}, "hole": {"density_of_states": 1.4, "harmonic_mean": 0.51}}}, "notes_on_the_results": {"notes_with_values_in_HSE06_unless_they_name_another_method": ["In r²SCAN the search's lowest Fe_Ga–Li_Ga(+1) had a net spin of 2 μB, but that method's values here are at HSE06's spin.", "In the search for starts Fe_Ga–Li_Ga(0) had another spin within 0.1 eV, so its spin is undecided.", "In r²SCAN the search's lowest Fe_Ga–Li_Ga(0) had a net spin of 3 μB, but that method's values here are at HSE06's spin.", "In HSE06 the range of the electron's barrier includes an extension from a point at which two orbitals seem to mix, which tends to be too high.", "In HSE06 and r²SCAN the carrier changes its orbital on the defect between the minima. The curves keep to one orbital, so barriers beyond that change are less sure.", "In r²SCAN the level lies outside the gap, so one of the two charges would give up its carrier to a band."]}, "run_times": ["HSE06 relaxation and search for lower electronic states in our DFT code, 3 runs (156 atoms): 33 to 50 s each on one H100.", "HSE06 in our DFT code: both charges' relaxations, the points of both curves, and the searches for lower electronic states (156 atoms): 302 s on one H100.", "HSE06 relaxation of the perfect supercell, and band edges in the primitive cell, in our DFT code (156 atoms): 19 s on one H200.", "HSE06 electron–phonon couplings with the band edges in our DFT code (156 atoms): 159 s on one H100.", "DD-r²SCAN in our DFT code: both charges' relaxations, the points of both curves, and the searches for lower electronic states (156 atoms): 388 s on one H100.", "DD-r²SCAN relaxation of the perfect supercell, and band edges in the primitive cell, in our DFT code (156 atoms): 17 s on one H200.", "HISS in our DFT code: both charges' relaxations, the points of both curves, and the searches for lower electronic states (156 atoms): 358 s on one H100.", "HISS relaxation of the perfect supercell, and band edges in the primitive cell, in our DFT code (156 atoms): 28 s on one H200.", "r²SCAN in our DFT code: both charges' relaxations, the points of both curves, and the searches for lower electronic states (156 atoms): 1,745 s on 32 vCPUs (Intel Xeon 6975P-C).", "r²SCAN relaxation of the perfect supercell, and band edges in the primitive cell, in our DFT code (156 atoms): 12 s on one H200."]}